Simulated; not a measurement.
{"formula": "TmCuS2", "space_group": "Pnma", "property": "phonon spectrum", "method": {"name": "harmonic phonons by finite displacements in r²SCAN", "program": "Our DFT code for the forces and phonopy 4.13 for the interpolation, with our own scripts for the force constants and sums", "known_error": "In our tests of r²SCAN on insulators without moments, the highest optical frequency at Γ, without any longitudinal shift, was typically 1.3% from the measured one (91 crystals) and the entropy at 298 K 1.2% (62), with nine in ten within about 6 and 4%, but one soft polar mode was 30% too low."}, "notes": ["The force constants are from frozen waves at 8 distinct wavevectors, on a superlattice that is at least 7 Å across.", "The LO–TO splitting is from Born charges and ε∞ found by perturbation theory in our DFT code with r²SCAN.", "The optical frequencies at Γ are without the shift of the longitudinal modes.", "On a superlattice under 10 Å across the displacements may be off by 5% or more, since it has few of the long waves on which they rest.", "The sums over the modes are given whether or not the crystal survives to each temperature, and leave out anharmonicity and thermal expansion.", "The sums also lack the part of the 4f electrons that are held in the core.", "An instability between the calculated wavevectors could be missed, as could a weak one to a uniform strain.", "The Debye temperature is that of a Debye spectrum with the same mean frequency, and can lie far from the usual one, which rests on the sound waves.", "The dispersion's lines are in the reciprocal axes of the conventional cell, and run from Γ up to the wave that doubles the primitive cell. A point with * is interpolated, which is least sure for the lowest branches, and can make a real mode imaginary. At ζ = 0 the longitudinal modes have their shift for that direction. On a superlattice under 10 Å across, a low mode with * can be off by half or more, as one was in our test of HfVGe.", "Wavevectors q are in the reciprocal axes of the conventional cell.", "Our tests of these vibrations against measurement had no crystal with a partly filled 4f shell in the core.", "The remaining notes are on the crystal's structure and ground state.", "Tm is calculated as trivalent, with its 4f electrons held in the core, so their moment and levels are left out. Its PAW file is pslibrary's, regenerated with an added f projector that was set by agreement with VASP.", "Tm's empty 4f level may really lie below the conduction band, and narrow the gap.", "r²SCAN puts Cu's and Ag's filled d levels too high, so such a compound's gap is typically 0.6 to 1.1 eV too narrow, and can close."], "structure": {"cell": {"a": 13.21, "b": 3.896, "c": 6.201}, "sites": [["Tm", "4c", 0.1342, 0.25, 0.0001], ["Cu", "4c", 0.455, 0.25, 0.8798], ["S", "4c", 0.2948, 0.25, 0.7391], ["S", "4c", 0.4602, 0.25, 0.2575]], "relaxed_in": "r²SCAN", "starting_structure": "a calculated one from the Materials Project"}, "values": {"has_imaginary_modes": false, "highest_frequency_cm-1": 374, "optical_frequencies_at_gamma_cm-1": [37, 54, 63, 66, 68, 68, 69, 76, 78, 79, 86, 86, 88, 90, 92, 100, 106, 124, 129, 139, 147, 195, 201, 209, 217, 221, 233, 233, 240, 240, 243, 243, 243, 244, 246, 248, 248, 257, 274, 322, 322, 329, 332, 352, 372], "highest_longitudinal_frequency_at_gamma_cm-1": 374, "frequencies_at_zone_boundary_cm-1": {"q = (1/2, 0, 0)": [25, 25, 33, 33, 53, 53, 65, 65, 69, 69, 75, 75, 82, 82, 86, 86, 91, 91, 105, 105, 131, 131, 142, 142, 198, 198, 220, 220, 232, 232, 237, 237, 242, 242, 243, 243, 247, 247, 251, 251, 276, 276, 322, 322, 331, 331, 373, 373], "q = (0, 0, 1/2)": [42, 42, 51, 51, 62, 62, 62, 62, 67, 67, 74, 74, 84, 84, 88, 88, 104, 104, 110, 110, 120, 120, 134, 134, 210, 210, 216, 216, 219, 219, 229, 229, 238, 238, 243, 243, 254, 254, 259, 259, 272, 272, 315, 315, 345, 345, 348, 348], "q = (1/2, 0, 1/2)": [42, 42, 54, 54, 57, 57, 62, 62, 67, 67, 75, 75, 84, 84, 88, 88, 105, 105, 110, 110, 122, 122, 133, 133, 209, 209, 217, 217, 218, 218, 228, 228, 238, 238, 245, 245, 254, 254, 256, 256, 273, 273, 314, 314, 346, 346, 347, 347], "q = (0, 1/2, 1/2)": [64, 64, 67, 67, 72, 72, 73, 73, 84, 84, 85, 85, 88, 88, 89, 89, 96, 96, 108, 108, 138, 138, 150, 150, 219, 219, 221, 221, 236, 236, 237, 237, 249, 249, 255, 255, 276, 276, 284, 284, 297, 297, 306, 306, 329, 329, 334, 334], "q = (1/2, 1/2, 1/2)": [66, 66, 66, 66, 72, 72, 72, 72, 84, 84, 84, 84, 88, 88, 88, 88, 101, 101, 101, 101, 145, 145, 145, 145, 221, 221, 221, 221, 236, 236, 236, 236, 252, 252, 252, 252, 281, 281, 281, 281, 301, 301, 301, 301, 332, 332, 332, 332], "q = (0, 1/2, 0)": [67, 67, 69, 69, 70, 70, 76, 76, 78, 78, 82, 82, 87, 87, 88, 88, 104, 104, 113, 113, 137, 137, 148, 148, 219, 219, 228, 228, 238, 238, 238, 238, 260, 260, 266, 266, 274, 274, 282, 282, 298, 298, 303, 303, 329, 329, 334, 334], "q = (1/2, 1/2, 0)": [69, 69, 69, 69, 72, 72, 72, 72, 80, 80, 80, 80, 88, 88, 88, 88, 108, 108, 108, 108, 143, 143, 143, 143, 223, 223, 223, 223, 238, 238, 238, 238, 262, 262, 262, 262, 279, 279, 279, 279, 300, 300, 300, 300, 332, 332, 332, 332]}, "dispersion_cm-1": {"(ζ, 0, 0)": {"ζ = 0": [0, 0, 0, 37, 54, 63, 66, 68, 68, 69, 76, 78, 79, 86, 86, 87, 92, 96, 100, 106, 124, 129, 139, 149, 195, 201, 217, 221, 233, 233, 237, 240, 240, 243, 243, 243, 244, 248, 249, 253, 274, 277, 322, 322, 329, 332, 372, 374], "ζ = 1/4*": [14, 17, 27, 34, 47, 64, 67, 69, 69, 70, 71, 77, 80, 85, 86, 86, 91, 93, 99, 110, 124, 135, 137, 147, 196, 200, 218, 221, 232, 234, 235, 240, 241, 241, 243, 243, 246, 248, 249, 253, 275, 277, 322, 322, 330, 332, 372, 373], "ζ = 1/2": [25, 25, 33, 33, 53, 53, 65, 65, 69, 69, 75, 75, 82, 82, 86, 86, 91, 91, 105, 105, 131, 131, 142, 142, 198, 198, 220, 220, 232, 232, 237, 237, 242, 242, 243, 243, 247, 247, 251, 251, 276, 276, 322, 322, 331, 331, 373, 373]}, "(0, ζ, 0)": {"ζ = 0": [0, 0, 0, 37, 54, 63, 66, 68, 68, 69, 76, 78, 79, 86, 86, 87, 90, 92, 100, 106, 124, 129, 139, 147, 201, 209, 217, 221, 233, 233, 240, 240, 240, 243, 243, 243, 246, 248, 249, 257, 274, 291, 322, 322, 329, 332, 352, 372], "ζ = 1/4*": [43, 47, 60, 68, 68, 70, 73, 74, 75, 78, 78, 79, 87, 90, 90, 91, 98, 109, 113, 117, 126, 126, 127, 137, 215, 216, 223, 225, 235, 236, 238, 245, 249, 252, 254, 255, 260, 260, 262, 273, 286, 291, 313, 314, 328, 331, 340, 349], "ζ = 1/2": [67, 67, 69, 69, 70, 70, 76, 76, 78, 78, 82, 82, 87, 87, 88, 88, 104, 104, 113, 113, 137, 137, 148, 148, 219, 219, 228, 228, 238, 238, 238, 238, 260, 260, 266, 266, 274, 274, 282, 282, 298, 298, 303, 303, 329, 329, 334, 334]}, "(0, 0, ζ)": {"ζ = 0": [0, 0, 0, 37, 54, 63, 66, 68, 68, 69, 77, 78, 79, 86, 86, 87, 90, 92, 102, 106, 126, 129, 139, 147, 195, 201, 209, 217, 233, 233, 239, 240, 240, 243, 243, 244, 246, 248, 249, 256, 257, 293, 322, 322, 329, 348, 352, 372], "ζ = 1/4*": [26, 36, 41, 45, 61, 63, 63, 65, 67, 69, 71, 73, 82, 83, 87, 87, 94, 99, 104, 115, 117, 125, 140, 141, 201, 206, 210, 213, 228, 231, 232, 235, 236, 241, 241, 247, 251, 253, 256, 257, 258, 283, 318, 320, 339, 346, 350, 361], "ζ = 1/2": [42, 42, 51, 51, 62, 62, 62, 62, 67, 67, 74, 74, 84, 84, 88, 88, 104, 104, 110, 110, 120, 120, 134, 134, 210, 210, 216, 216, 219, 219, 229, 229, 238, 238, 243, 243, 254, 254, 259, 259, 272, 272, 315, 315, 345, 345, 348, 348]}}, "density_of_states": {"bin_width_cm-1": 20, "percent_of_modes": [0, 1, 4, 17, 14, 7, 6, 2, 0, 0, 5, 11, 11, 6, 4, 4, 6, 2, 0]}, "mean_frequency_cm-1": 178, "mean_frequency_by_element_cm-1": {"Tm": 104, "Cu": 103, "S": 252}, "debye_temperature_of_the_mean_frequency_K": 341, "widest_gap_cm-1": 45, "branch_groups": [{"branches": 24, "range_cm-1": [0, 150], "kinetic_energy_percent": {"Tm": 46, "Cu": 45}}, {"branches": 24, "range_cm-1": [195, 374], "kinetic_energy_percent": {"S": 91}}], "zero_point_energy_meV_per_atom": 33.1, "vibrational_free_energy_meV_per_atom": {"50 K": 32, "100 K": 28, "200 K": 8, "298 K": -22, "600 K": -158, "1000 K": -397}, "vibrational_entropy_J_per_K_mol_atoms": {"50 K": 4.5, "100 K": 12.4, "200 K": 25.2, "298 K": 34.1, "600 K": 50.8, "1000 K": 63.4}, "isochoric_heat_capacity_J_per_K_mol_atoms": {"50 K": 8.0, "100 K": 15.1, "200 K": 21.3, "298 K": 23.1, "600 K": 24.5, "1000 K": 24.8}, "isochoric_specific_heat_at_298_K_J_per_g_K": 0.312, "mean_on_site_force_constant_N_per_m": {"Tm": 137, "Cu": 50, "S": 129}, "rms_displacement_along_one_axis_at_298_K_Å": {"Tm": 0.087, "Cu": 0.128, "S": 0.09}, "rms_displacement_along_one_axis_at_0_K_Å": {"Tm": 0.035, "Cu": 0.055, "S": 0.05}, "rms_displacement_by_axis_at_298_K_Å": {"Tm": {"a": 0.087, "b": 0.082, "c": 0.092}, "Cu": {"a": 0.132, "b": 0.137, "c": 0.116}, "S": {"a": 0.091, "b": 0.087, "c": 0.091}}}, "ground_state": {"method": "r²SCAN", "program": "our DFT code", "energy_above_hull_meV_per_atom": 0, "magnetic_order_without_4f_moments": "none"}, "notes_on_the_results": {"notes": ["The zone's boundary is listed only where a wave doubles the cell. The softest mode there has 56% of its kinetic energy on Tm, 25% on Cu and 19% on S, and moves the atoms mostly along b.", "The remaining notes are on the crystal's structure and ground state.", "The crystal's relaxation began in space group P2_12_12_1 with 16 atoms in the primitive cell, and ended within 0.03 Å of the higher symmetry of space group Pnma."]}, "run_times": {"this_property": ["Our DFT code, r²SCAN single point (16 atoms, 96 k-points): 43 s on 4 vCPUs (Intel Xeon).", "Our DFT code, r²SCAN single point, 64 runs: from 12 s (16 atoms, 96 k-points) to 2.0 min (32 atoms, 48 k-points) on 16 vCPUs, summing to 42 min.", "Our DFT code, r²SCAN DFPT permittivity and Born charges with their ground state (16 atoms, 48 k-points, 384-point k-mesh for the field's response in a reduced basis): 3.5 min on 16 vCPUs (AMD EPYC).", "phonopy, phonon spectrum and thermal properties from given force constants (16 atoms): 4 s on 4 vCPUs (AMD EPYC).", "phonopy, phonon density of states from given force constants (16 atoms): 3 s on 4 vCPUs (AMD EPYC).", "phonopy, phonon dispersion from given force constants (16 atoms): 3 s on 4 vCPUs (AMD EPYC).", "Together these used 12 vCPU-hours."]}}